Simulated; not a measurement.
{"material": "amorphous SiO₂/largely crystalline HfO₂ with an oxide layer of 50% La and 50% Ta", "family": "dipole layers between amorphous silica and largely crystalline hafnia", "design": {"dopant": "La", "codopant": "Ta", "share": 50}, "added_cations_1e14_per_cm2": {"La": 3.63, "Ta": 3.63}, "method": "Learned potentials made this structure. NEP89 quenched the two films, and PET-MAD relaxed them, and then, with every mass set to 25 u, melted the middle of the stack at 5000 K, held it at 3200 K for 4.5 ps, cooled it to 1400 K in 9 ps and then to 100 K, and relaxed it. r²SCAN at 500 eV (PAW, Γ point, dipole correction) then relaxed it for up to 12 steps, towards 0.12 eV/Å. Atoms tagged 0 stayed where the potentials put them, and those tagged 2 moved as one body. The undoped stacks' and crystalline oxides' values were calculated beforehand in the DFT code, with the same PAW files. A threshold shift is the vacuum step of a blank, which is the same stack with a layer of HfO₂, less this stack's.", "check_against_measurements": "This method missed its check: for six elements, differences between mean shifts were 0.32 V off, where 0.25 was allowed and predicting no change gives 0.44. That supports a large change's direction, and not its size. The other quantities are unchecked.", "limits": "There is no silicon channel, gate metal or fixed charge, and the layer was put at the interface by hand. The potentials have no explicit long-range electrostatics. PET-MAD's energies favour large dipoles more than r²SCAN's do, so it probably exaggerates differences between layers. The slab's free faces can set its gap. The melt's height is fixed by an assumed volume for each oxide, which the added thickness mostly repeats.", "note": "This is one small glass. Its step scatters from glass to glass by 0.6 to 1.2 V, depending on the layer, so only the mean of many is a prediction. A state's shares are as the DFT code divides it among the atoms, and another division would give other shares.", "zero_of_the_shifts": "The blank only adds HfO₂ to HfO₂, which should shift nothing, yet its vacuum step lies 0.26 ± 0.05 V from that of the stack with no layer, for an unknown cause. So the zero of these shifts is unsure by about that much, and those from the blank were mostly more negative than the measured ones.", "threshold_shift_of_all_cells_V": {"mean": -0.384, "standard_error": 0.066, "cells": 128, "mean_from_the_stack_with_no_layer": -0.119}, "r2SCAN": {"vacuum_step_hafnia_less_silica_eV": -1.397, "slab_gap_eV": 4.114, "highest_filled_state_shares": {"O": 0.94, "Si": 0.0, "Hf": 0.04, "La": 0.02, "Ta": 0.0}, "lowest_empty_state_shares": {"O": 0.35, "Si": 0.01, "Hf": 0.07, "La": 0.04, "Ta": 0.53}, "threshold_shift_V": 0.008, "largest_force_left_eV_per_angstrom": 0.07, "dopants": {"La": {"effective_coordination_number": 5.63, "oxygen_bond_angstrom": 2.435, "share_of_its_oxygens_on_Si": 0.33, "share_of_its_oxygens_on_Hf": 0.62}, "Ta": {"effective_coordination_number": 5.11, "oxygen_bond_angstrom": 1.941, "share_of_its_oxygens_on_Si": 0.5, "share_of_its_oxygens_on_Hf": 0.41}}, "Si_O_Si_bridges": 41, "oxygens_on_one_Si": 14, "O_O_bonds": 0}, "structure_from_the_learned_potentials": {"cell_angstrom": [10.5, 10.5, 30.0], "elements": "O O O Si O O Si Si O O O O O O Si O O Si Si O O O Si O O Si Si Si Si O O O Si Si O O O O O O O O O Si O Si O O O O O O Si Si Si O Si O Si O Si O O Si O Si Si O O O O O O O Hf O O O Hf O O O Hf O O O O Hf Hf Hf O Hf Hf Hf O Hf Hf O Hf O Hf Hf O O O Hf Hf O O O O O Hf O O O Hf O O O Hf Hf O Hf O Hf Hf O O O O O O O O O Hf O O O O O O O La Ta O O La Ta O Ta O O O O La O O O O La O O O O O Ta", "tags": "001010111011001110000110000011110101011110001100110011000111111100001100212122211211121222112121112111212212211112122212222121111112221122221212111111111111111111111111", "positions_angstrom": [[1.993, 1.491, 9.086], [4.124, 2.274, 7.69], [2.135, 9.399, 12.471], [9.264, 4.665, 6.165], [8.602, 8.806, 10.288], [5.684, 2.677, 5.658], [4.657, 9.955, 9.733], [1.324, 6.034, 11.603], [8.189, 0.664, 10.589], [8.797, 4.752, 7.72], [7.144, 9.202, 12.66], [0.817, 5.83, 10.057], [2.145, 7.383, 8.15], [10.11, 0.345, 8.842], [7.157, 5.53, 11.051], [5.691, 7.664, 14.95], [3.673, 3.317, 9.984], [0.971, 0.713, 8.079], [4.201, 2.12, 6.084], [4.209, 0.537, 5.722], [8.827, 8.846, 6.175], [9.402, 4.912, 16.888], [8.735, 10.202, 9.421], [0.707, 1.694, 6.796], [6.186, 9.282, 6.154], [2.077, 8.446, 6.917], [9.853, 7.606, 6.485], [4.667, 9.713, 6.542], [4.656, 2.326, 10.873], [2.658, 6.958, 11.56], [8.67, 5.217, 11.552], [6.928, 4.923, 9.541], [0.854, 7.152, 9.114], [7.753, 2.166, 10.853], [7.365, 2.613, 7.789], [6.422, 4.847, 12.387], [4.688, 10.034, 8.131], [3.524, 8.929, 10.188], [0.252, 6.823, 12.553], [0.971, 8.394, 10.213], [4.451, 2.59, 12.424], [10.065, 7.369, 8.111], [2.804, 2.816, 5.511], [7.881, 3.848, 8.707], [4.266, 0.829, 10.442], [2.86, 9.293, 13.921], [1.689, 9.894, 7.522], [1.978, 3.761, 7.788], [7.943, 2.496, 12.41], [6.775, 7.086, 11.086], [3.549, 8.567, 6.242], [7.71, 10.076, 8.178], [2.322, 8.5, 11.127], [1.1, 4.182, 13.718], [2.926, 2.761, 8.657], [8.186, 3.61, 5.492], [1.425, 3.113, 6.402], [6.054, 9.433, 10.302], [10.328, 6.63, 14.121], [1.981, 10.014, 15.106], [7.188, 8.638, 11.1], [6.219, 2.463, 10.438], [0.904, 5.502, 14.643], [4.149, 7.39, 15.466], [9.304, 6.249, 5.748], [7.235, 2.443, 6.167], [7.643, 9.903, 6.568], [7.726, 0.898, 5.876], [8.689, 3.073, 9.88], [1.783, 4.638, 12.301], [0.268, 4.088, 5.832], [0.856, 7.983, 5.933], [8.396, 4.769, 24.455], [0.498, 10.055, 19.813], [1.852, 3.016, 24.079], [1.402, 6.258, 19.086], [8.394, 1.269, 24.451], [0.381, 10.017, 22.694], [9.767, 8.266, 22.981], [3.336, 9.944, 18.907], [3.037, 7.694, 14.318], [0.379, 3.018, 22.692], [5.48, 9.954, 19.786], [9.247, 6.689, 18.661], [1.432, 3.485, 19.696], [3.104, 10.024, 22.496], [4.251, 8.389, 20.792], [1.853, 10.017, 24.082], [1.853, 6.515, 24.075], [7.104, 6.516, 24.083], [9.482, 4.916, 20.602], [3.28, 2.929, 20.339], [4.519, 8.269, 22.978], [8.593, 9.934, 20.22], [3.147, 8.269, 24.448], [0.071, 4.795, 18.664], [8.062, 6.531, 20.388], [7.008, 8.516, 20.055], [7.1, 3.016, 24.08], [4.415, 9.778, 13.86], [0.422, 1.64, 19.429], [0.266, 8.058, 19.135], [0.704, 1.268, 24.508], [4.093, 6.183, 18.572], [3.147, 4.766, 24.446], [9.767, 1.267, 22.98], [5.506, 1.558, 16.724], [5.956, 8.27, 24.508], [5.629, 3.016, 22.69], [3.896, 8.51, 16.613], [7.01, 0.675, 20.148], [5.59, 10.472, 17.903], [8.681, 3.141, 16.499], [3.106, 6.518, 22.492], [9.458, 1.321, 20.796], [5.632, 6.518, 22.693], [4.514, 1.266, 22.98], [0.706, 4.77, 24.505], [6.761, 5.151, 20.203], [8.355, 10.017, 22.497], [7.102, 10.017, 24.08], [9.765, 4.767, 22.98], [8.397, 8.267, 24.453], [1.642, 2.336, 16.203], [0.706, 8.264, 24.506], [3.137, 6.608, 20.278], [2.382, 9.932, 20.651], [3.412, 1.167, 16.561], [1.167, 0.858, 17.621], [4.481, 3.263, 18.658], [9.508, 8.17, 20.869], [8.354, 6.517, 22.497], [0.381, 6.516, 22.686], [5.955, 4.767, 24.505], [9.125, 9.434, 18.303], [3.873, 4.784, 20.904], [4.518, 4.767, 22.976], [5.953, 1.266, 24.506], [3.1, 3.012, 22.493], [3.146, 1.268, 24.456], [4.757, 3.399, 16.016], [8.351, 3.02, 22.496], [1.691, 8.056, 20.653], [5.633, 10.018, 22.687], [7.58, 3.04, 20.12], [8.324, 4.2, 13.197], [6.506, 5.313, 17.338], [6.26, 0.733, 15.079], [8.03, 6.785, 16.35], [6.317, 9.483, 14.341], [7.774, 9.081, 15.47], [2.714, 9.901, 17.118], [9.529, 2.905, 18.544], [2.147, 3.169, 14.391], [4.412, 1.105, 20.8], [1.215, 8.758, 17.44], [9.928, 9.936, 16.138], [7.138, 2.412, 17.511], [4.061, 5.835, 15.86], [10.126, 1.926, 15.789], [8.815, 5.97, 14.164], [4.536, 4.199, 13.848], [7.546, 3.757, 14.894], [1.393, 3.876, 17.22], [10.126, 3.604, 13.438], [1.905, 1.387, 20.756], [10.202, 7.848, 15.137], [4.776, 4.806, 17.484]]}, "structure_after_r2SCAN": {"cell_angstrom": [10.5, 10.5, 30.0], "elements": "O O O Si O O Si Si O O O O O O Si O O Si Si O O O Si O O Si Si Si Si O O O Si Si O O O O O O O O O Si O Si O O O O O O Si Si Si O Si O Si O Si O O Si O Si Si O O O O O O O Hf O O O Hf O O O Hf O O O O Hf Hf Hf O Hf Hf Hf O Hf Hf O Hf O Hf Hf O O O Hf Hf O O O O O Hf O O O Hf O O O Hf Hf O Hf O Hf Hf O O O O O O O O O Hf O O O O O O O La Ta O O La Ta O Ta O O O O La O O O O La O O O O O Ta", "tags": "001010111011001110000110000011110101011110001100110011000111111100001100212122211211121222112121112111212212211112122212222121111112221122221212111111111111111111111111", "positions_angstrom": [[1.993, 1.491, 9.086], [4.124, 2.274, 7.69], [2.254, 9.278, 12.471], [9.264, 4.665, 6.165], [8.635, 8.776, 10.255], [5.684, 2.677, 5.658], [4.68, 9.907, 9.728], [1.37, 5.935, 11.553], [8.197, 0.629, 10.584], [8.797, 4.752, 7.72], [7.237, 9.158, 12.631], [0.815, 5.804, 10.017], [2.145, 7.383, 8.15], [10.11, 0.345, 8.842], [7.214, 5.496, 11.074], [5.824, 7.527, 14.93], [3.691, 3.29, 9.981], [0.971, 0.713, 8.079], [4.201, 2.12, 6.084], [4.209, 0.537, 5.722], [8.827, 8.846, 6.175], [9.559, 4.702, 16.84], [8.745, 10.182, 9.412], [0.707, 1.694, 6.796], [6.186, 9.282, 6.154], [2.077, 8.446, 6.917], [9.853, 7.606, 6.485], [4.667, 9.713, 6.542], [4.666, 2.274, 10.844], [2.708, 6.851, 11.486], [8.729, 5.163, 11.55], [6.943, 4.907, 9.561], [0.854, 7.152, 9.114], [7.758, 2.13, 10.824], [7.365, 2.613, 7.789], [6.493, 4.801, 12.406], [4.688, 10.034, 8.131], [3.565, 8.852, 10.153], [0.345, 6.73, 12.552], [1.002, 8.366, 10.231], [4.481, 2.506, 12.4], [10.065, 7.369, 8.111], [2.804, 2.816, 5.511], [7.881, 3.848, 8.707], [4.269, 0.775, 10.432], [2.993, 9.132, 13.908], [1.689, 9.894, 7.522], [1.978, 3.761, 7.788], [7.96, 2.432, 12.385], [6.828, 7.049, 11.101], [3.549, 8.567, 6.242], [7.71, 10.076, 8.178], [2.383, 8.408, 11.106], [1.188, 4.017, 13.63], [2.926, 2.761, 8.657], [8.186, 3.61, 5.492], [1.425, 3.113, 6.402], [6.079, 9.383, 10.291], [10.464, 6.476, 14.118], [2.112, 9.842, 15.098], [7.23, 8.601, 11.078], [6.226, 2.423, 10.408], [1.042, 5.33, 14.578], [4.289, 7.227, 15.435], [9.304, 6.249, 5.748], [7.235, 2.443, 6.167], [7.643, 9.903, 6.568], [7.726, 0.898, 5.876], [8.694, 3.046, 9.861], [1.807, 4.51, 12.198], [0.268, 4.088, 5.832], [0.856, 7.983, 5.933], [8.56, 4.51, 24.409], [0.641, 9.811, 19.765], [2.016, 2.757, 24.033], [1.563, 6.008, 19.049], [8.558, 1.01, 24.404], [0.544, 9.758, 22.647], [9.931, 8.007, 22.934], [3.491, 9.73, 18.878], [3.18, 7.528, 14.281], [0.542, 2.759, 22.645], [5.638, 9.705, 19.749], [9.411, 6.438, 18.628], [1.598, 3.233, 19.63], [3.267, 9.765, 22.449], [4.406, 8.138, 20.75], [2.017, 9.758, 24.035], [2.017, 6.256, 24.028], [7.267, 6.257, 24.036], [9.649, 4.661, 20.556], [3.436, 2.676, 20.289], [4.683, 8.01, 22.931], [8.753, 9.675, 20.175], [3.311, 8.01, 24.401], [0.24, 4.554, 18.604], [8.227, 6.268, 20.353], [7.17, 8.256, 20.016], [7.264, 2.757, 24.033], [4.536, 9.638, 13.86], [0.578, 1.401, 19.383], [0.428, 7.811, 19.086], [0.868, 1.009, 24.461], [4.251, 5.98, 18.551], [3.311, 4.507, 24.399], [9.93, 1.008, 22.933], [5.621, 1.382, 16.758], [6.12, 8.012, 24.461], [5.793, 2.757, 22.643], [4.023, 8.323, 16.597], [7.172, 0.41, 20.11], [5.754, 10.261, 17.876], [8.81, 2.952, 16.451], [3.269, 6.259, 22.445], [9.617, 1.075, 20.748], [5.795, 6.26, 22.646], [4.678, 1.007, 22.933], [0.87, 4.511, 24.459], [6.925, 4.89, 20.186], [8.518, 9.758, 22.45], [7.266, 9.758, 24.033], [9.929, 4.508, 22.934], [8.561, 8.008, 24.407], [1.781, 2.133, 16.117], [0.87, 8.005, 24.46], [3.286, 6.36, 20.244], [2.524, 9.685, 20.613], [3.541, 0.981, 16.557], [1.288, 0.648, 17.563], [4.653, 3.022, 18.607], [9.67, 7.915, 20.827], [8.517, 6.258, 22.451], [0.545, 6.257, 22.639], [6.119, 4.508, 24.458], [9.265, 9.15, 18.255], [4.021, 4.525, 20.856], [4.682, 4.508, 22.929], [6.117, 1.007, 24.46], [3.264, 2.754, 22.446], [3.31, 1.01, 24.409], [4.874, 3.216, 15.994], [8.515, 2.762, 22.449], [1.841, 7.809, 20.616], [5.797, 9.759, 22.64], [7.757, 2.78, 20.073], [8.405, 4.108, 13.184], [6.646, 5.138, 17.307], [6.383, 0.59, 15.101], [8.187, 6.637, 16.368], [6.442, 9.351, 14.336], [7.918, 8.917, 15.429], [2.833, 9.71, 17.101], [9.692, 2.663, 18.478], [2.223, 2.994, 14.306], [4.58, 0.863, 20.758], [1.357, 8.541, 17.411], [10.069, 9.769, 16.112], [7.277, 2.233, 17.491], [4.213, 5.675, 15.849], [10.254, 1.742, 15.74], [8.948, 5.831, 14.174], [4.663, 4.057, 13.859], [7.653, 3.63, 14.881], [1.577, 3.664, 17.148], [10.195, 3.464, 13.383], [2.058, 1.138, 20.713], [10.361, 7.664, 15.168], [4.926, 4.612, 17.456]]}, "run_times": ["melt and quench of 2 cells with the learned potential PET-MAD, 64 runs (168 atoms): 2,310 to 6,753 s each on 4 vCPUs (AMD EPYC, Intel Xeon).", "r²SCAN relaxation, 128 runs (168 atoms): 128 to 709 s each on 16 vCPUs (AMD EPYC, Intel Xeon).", "HSE06 single point, 4 runs (168 atoms): 451 to 754 s each on 16 vCPUs (AMD EPYC)."]}